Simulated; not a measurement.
{"property": "migration barrier of a dopant or an impurity", "host": "La2O3", "host_structure": "hexagonal", "guest": "In", "defect": "interstitial In", "charge": 1, "unpaired_electrons": 0, "choice_of_charge": "A rough first look in r²SCAN tried the charges +3 and +1. This one was taken as the lowest of those over part of the gap. It needn't be the stable one at a given Fermi level.", "definition": "The highest point of the lowest path that was found on which the guest can travel without end in at least one direction, counted from the defect's lowest form (a form is a relaxed local minimum), at a fixed charge and spin. As for diffusion in equilibrium, the path needn't pass through that form, though a guest that starts there has to get out of it first. The guest may take a host atom's site while that atom stays beside it (within 3.3 Å for the lowest form, unless the path has a lower one, and about 4.7 Å on the way, or 0.3 Å more in the larger cell). It leaves out the energy to form the defect, and any trapping at others.", "method": "Plane-wave PAW DFT in our DFT code, on the host's r²SCAN lattice, with the supercell fixed and all atoms free. Forms were relaxed from many starts and joined by climbing-image elastic bands, in r²SCAN at 420 eV, in 90 sites with one mean-value k-point. The search then went on from its low forms and hops in 240 sites with the Γ point. In all it took 75 relaxations and 66 bands in r²SCAN. r²SCAN's barrier is from single points on the deciding structures, at 520 eV with one mean-value k-point. HSE06's adds to each of those the change from r²SCAN to HSE06 in the 90-site cell, where both relaxed the forms and the bands. HSE06 had no search of its own. The barrier has no spin polarisation. Single points at 420 eV, with the searches' k-points, then tested the lowest form and the highest saddle against r²SCAN's triplet and, if that lay under 2.5 eV above, against a start with opposite spins. Warnings about magnetism can come from those. A charged cell has a uniform background, and no correction, which would nearly cancel in a barrier. There is no zero-point, thermal, spin–orbit or added dispersion term.", "known_errors": "Against measured barriers of interstitials, r²SCAN missed 13 in covalent semiconductors, mostly silicon, by 0.11 eV on average (at worst 0.75 too low); 5 of H, Li and He in TiO₂, SnO₂ and In₂O₃ by 0.42 eV on average (at worst 1.15 too low); and 10 loosely measured ones, most in nitrides, by 0.43 eV on average (at worst 1.15 too low). HSE06 did about as well. None was of a halogen or in HfO₂, ZrO₂ or Al₂O₃, and a measured barrier can include trapping or be along a harder direction. The search can miss a lower form or path. A second one, with other random starts and twice the effort, moved 3 of 97 barriers by over 0.1 eV. VASP, on the same structures, came within 0.02 eV of 18 r²SCAN barriers of closed-shell defects in hosts with a gap, on average, and 0.11 at worst.", "migration_barrier_eV": {"r2SCAN": 0.73, "HSE06": 0.62}, "r2SCAN_barrier_is_for_travel": "within the (0 0 1) plane", "directions": {"about": "These are r²SCAN's as relaxed, and those by extent count from form A. Directions and planes are in the conventional cell, and stand for their equivalents, which together may span more dimensions than one path does. All but the lowest had a lighter search, and so are upper bounds.", "r2SCAN_barriers_by_extent_of_travel_eV": {"within the (0 0 1) plane": 0.72, "in all three dimensions": 2.09}}, "path": {"about": "Structures and energies here are r²SCAN's as relaxed, before the final single points, and energies count from form A. A letter stands for all of a form's copies by symmetry, and a hop may be taken either way. Up to five of the lowest forms are listed, with those on the path. Other atoms than those named may lie well off their sites.", "forms": {"A": {"r2SCAN_energy_eV": 0.0, "is": "In between the sites. Nearest to the guest are 3 O at 2.20 to 2.21 Å."}, "B": {"r2SCAN_energy_eV": 0.08, "is": "In between the sites. Nearest to the guest are 3 O at 2.16 to 2.31 Å."}, "C": {"r2SCAN_energy_eV": 0.25, "is": "In between the sites. Nearest to the guest are 4 O at 2.30 to 2.45 Å, 3 O at 2.71 to 2.85 Å and 3 La at 2.86 to 2.88 Å."}, "D": {"r2SCAN_energy_eV": 0.66, "is": "In between the sites, with a displaced La atom 2.9 Å from it. Nearest to the guest are 3 O at 2.13 to 2.43 Å."}, "E": {"r2SCAN_energy_eV": 0.76, "is": "In 0.9 Å from a site of La, with a displaced La atom 2.9 Å from it. Nearest to the guest are 1 O at 2.12 Å and 2 O at 2.33 to 2.34 Å."}}, "hops": [{"hop": 1, "between": ["A", "B"], "largest_moves": "In by 3.6 Å and O by 1.1 Å", "r2SCAN_energies_along_it_eV": [0.0, 0.1, 0.11, 0.08, 0.23, 0.62, 0.72, 0.71, 0.39, 0.14, 0.08], "is_the_highest": true}, {"hop": 2, "between": ["B", "A"], "largest_moves": "O by 1.1 Å and In by 0.4 Å", "r2SCAN_energies_along_it_eV": [0.08, 0.12, 0.13, 0.07, 0.0]}], "a_sequence_of_hops_that_repeats": [1, 2], "at_the_highest_saddle": "Nearest to the guest are 1 O at 2.09 Å and 2 O at 2.30 Å."}, "r2SCAN_as_relaxed_by_sites_in_the_supercell_eV": {"90": 0.95, "240": 0.72, "90, for the larger cell's form and saddle": 0.95}, "structures": {"about": "The cells are the host's r²SCAN ones. The atoms are those within 4.5 Å of the guest, in Å from it, as r²SCAN relaxed them. The saddle needn't lie beside the lowest form.", "space_group": "P-3m1 (164)", "conventional_cell_ang": [[3.936, 0.0, 0.0], [-1.968, 3.408, 0.0], [0.0, 0.0, 6.124]], "supercell_ang": [[15.743, 0.0, 0.0], [-7.872, 13.634, 0.0], [0.0, 0.0, 18.372]], "lowest_form": ["In 0.00 0.00 0.00", "O -1.58 1.14 -1.01", "O 0.20 -1.94 -1.01", "O -1.40 -0.81 1.51", "O 0.40 2.71 0.90", "O 2.55 -1.01 0.90", "La -1.60 1.65 1.82", "La 0.63 -2.21 1.82", "La -1.70 -0.98 -2.28", "O 2.54 1.47 -0.98", "La 0.52 2.61 -1.61", "La 2.52 -0.85 -1.61", "La 2.43 1.40 1.49", "O 0.56 0.33 -3.20", "O 0.75 0.43 3.19", "O -3.35 -1.94 -0.97", "La -3.42 -1.98 1.47", "O -3.42 2.60 0.83", "O 0.54 -4.26 0.83"], "highest_saddle": ["In 0.00 0.00 0.00", "O 0.00 0.61 -2.00", "O 1.58 1.44 0.83", "O -1.59 1.44 0.83", "La 0.00 0.55 2.70", "La 0.00 -2.10 -2.08", "O 0.00 -1.90 2.40", "La 2.10 1.76 -1.67", "La -2.10 1.76 -1.67", "O 1.78 -2.94 -0.78", "O -1.79 -2.94 -0.78", "O 2.22 -0.92 -3.09", "O -2.23 -0.92 -3.09", "La 1.96 -2.97 1.68", "La -1.96 -2.97 1.68", "O 3.88 0.51 -0.83", "O -3.88 0.51 -0.83", "O 2.24 -0.37 3.32", "O -2.25 -0.37 3.32", "La 3.82 0.49 1.63", "La -3.82 0.49 1.63", "O 0.00 2.88 3.23", "O 3.86 -1.79 0.99", "O -3.87 -1.79 0.99", "O 0.00 3.19 -3.07", "O 1.99 3.88 -0.78", "O -2.00 3.88 -0.78", "La 0.00 0.44 -4.47"]}, "warnings_in_any_run_including_those_set_aside": {"cutoff_below_recommended": "The cutoff of 420 eV is below the recommended 500 eV.", "neb_end_point": "The last end point is at least 0.098 eV higher than another geometry on the same side of the energy maximum, so the barrier from this end point is underestimated.", "barrier_in_doubt": "The path is highest at an end point, so it has no barrier, to the accuracy of force_tolerance.", "lost_moment": "An atom or the cell lost its initial magnetic moment."}, "run_times": ["a first look at one charge, with several r²SCAN relaxations side by side, in our DFT code (91 atoms): 324 s on 16 vCPUs (AMD EPYC).", "a stretch of the search, which is many r²SCAN relaxations and elastic bands, in our DFT code, 5 runs (91 to 241 atoms): 273 to 6,720 s each on 16 vCPUs (AMD EPYC, Intel Xeon).", "r²SCAN single point, in our DFT code, 2 runs (91 atoms): 29 to 30 s each on 16 vCPUs (AMD EPYC).", "r²SCAN single point, at the higher cutoff and on the finer mesh, in our DFT code, 3 runs (241 atoms): 142 to 169 s each on 16 vCPUs (AMD EPYC).", "relaxations in r²SCAN and then in HSE06, in our DFT code, 2 runs (91 atoms): 148 to 156 s each on 16 vCPUs (AMD EPYC).", "elastic bands in r²SCAN and then in HSE06, with their ends' relaxations, in our DFT code (91 atoms): 907 s on 16 vCPUs (AMD EPYC).", "HSE06 single point, in our DFT code (91 atoms): 92 s on 16 vCPUs (AMD EPYC).", "r²SCAN single points that test a closed shell against spin-polarised states, in our DFT code (241 atoms): 540 s on 16 vCPUs (AMD EPYC).", "r²SCAN and HSE06 single points that test a closed shell against spin-polarised states, in our DFT code, 2 runs (91 atoms): 566 to 619 s each on 16 vCPUs (AMD EPYC)."]}